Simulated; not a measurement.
{"formula": "FeSb3(PO4)6", "space_group": "R3", "property": "effective masses", "method": {"name": "r²SCAN+U without spin–orbit coupling or phonons, as the bare bands' conductivity masses, averaged over each edge's carriers at 300 K", "program": "The DFT code and BoltzTraP2 26.3.1"}, "notes": ["A carrier's mass is the harmonic mean over directions.", "The distance to the next band is the least at one k-point, among the states within 0.1 eV of the edge.", "A density-of-states mass is that of one band with both spins which would hold as many carriers.", "The moments are held in their order, which a real crystal may have lost at 300 K. Another order, even of nearly the same energy, can halve or double a heavy mass.", "Values are capped at 50 mₑ. A heavier mass is only rough, and the interpolation's noise can make it far too light.", "These masses can depend strongly on the U, and with the same U two codes differed by a quarter in one of our tests. Real carriers in such a crystal may hop as small polarons, which are left out.", "Coordinates of k are in the reciprocal axes of the conventional cell.", "The remaining notes are on the crystal's structure and ground state.", "In our tests on oxides, the gap in r²SCAN with a U missed measured ones by 0.5 eV on average, and was about as often too wide as too narrow.", "r²SCAN+U can choose the wrong magnetic order, or give one to a crystal that really has none."], "caution": "Some of these results are doubtful; see the notes after them.", "values": {"electron_mass_mₑ": "over 50", "electron_masses_by_direction_mₑ": {"in the ab plane": "over 50", "along c": "over 50"}, "electron_density_of_states_mass_mₑ": 20, "effective_density_of_conduction_states_at_300_K_per_cm3": 2.3e+21, "conduction_bottom_at": "zone-boundary point k = (0, 0, 1.5)", "distance_to_the_next_conduction_band_of_its_spin_eV": 0.01, "distance_to_the_conduction_bottom_of_the_other_spin_eV": 0.21, "hole_mass_mₑ": 23, "hole_masses_by_direction_mₑ": {"in the ab plane": 28, "along c": 17}, "hole_density_of_states_mass_mₑ": 11, "effective_density_of_valence_states_at_300_K_per_cm3": 8.7e+20, "valence_top_at": "zone-boundary point k = (0, 0.5, 1)", "distance_to_the_next_valence_band_of_its_spin_eV": 0.0, "distance_to_the_valence_top_of_the_other_spin_eV": 0.13}, "structure": {"cell": {"a": 8.322, "c": 22.278}, "sites": [["Fe", "3a", 0, 0, 0.0038], ["Sb", "3a", 0, 0, 0.2145], ["Sb", "3a", 0, 0, 0.5002], ["Sb", "3a", 0, 0, 0.7094], ["P", "9b", 0.0027, 0.2859, 0.1059], ["P", "9b", -0.002, 0.7128, 0.6087], ["O", "9b", 0.0808, 0.2189, 0.7601], ["O", "9b", 0.0805, 0.2206, 0.0576], ["O", "9b", -0.007, 0.8014, 0.5484], ["O", "9b", -0.0236, 0.8061, 0.2691], ["O", "9b", 0.1445, 0.46, 0.8337], ["O", "9b", 0.1991, 0.7534, 0.3251], ["O", "9b", 0.1898, 0.7521, 0.6222], ["O", "9b", 0.1297, 0.4972, 0.1153]], "relaxed_in": "r²SCAN+U (U = 2.5 eV on Fe)", "starting_structure": "a calculated one from the Materials Project"}, "ground_state": {"method": "r²SCAN+U", "program": "dft", "energy_above_hull_meV_per_atom": 0, "magnetic_order": "ferromagnetic", "kind_of_order_is_decided_in_this_method": false}, "notes_on_the_results": {"notes": ["Electrons, whose edge lies at the zone-boundary point k = (0, 0, 1.5): 120 mₑ in the ab plane and 430 along c, with a harmonic mean of 160. Their density-of-states mass, that of one band with both spins which would hold as many carriers as all their valleys do, is 20.2 mₑ. At the edge's own wavevector, the next band of its spin lies 0.04 eV higher. Among the states within 0.1 eV of the edge, that vertical distance falls to about 0.01 eV. The other spin's edge lies about 0.21 eV higher.", "HSE06 puts the conduction bottom at zone-boundary point k = (0.5, 0, 0.5), so the electrons' masses may differ from these.", "A check of the slopes at some points suggests that the interpolation makes the electrons about 10% too heavy.", "The remaining notes are on the crystal's structure and ground state.", "The crystal's relaxation moved far from the starting structure.", "The magnetic order is undecided, since the lowest states are too close to rank with confidence. The spins lie 8.3 Å or more apart and hardly couple, so they would be paramagnetic at all but the lowest temperatures."], "on_the_method": {"known_error": "We have no test on magnets or on bands as narrow as its electrons' and holes', whose masses depend strongly on the functional and the U, and whose real carriers often hop as small polarons."}}, "run_times": {"this_property": ["r²SCAN+U single point with band energies, 5 runs (34 atoms, 108 k-points, spin-polarised): from 41 s (bands at 3 k-points) to 5.0 min (bands at 320 k-points) on 16 vCPUs (AMD EPYC), summing to 12 min.", "BoltzTraP2, band interpolation and Boltzmann transport (34 atoms, 16 bands, 96 irreducible k-points): 6 s on 4 vCPUs (AMD EPYC).", "Together these used 3.2 vCPU-hours."]}}